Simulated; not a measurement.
{"formula": "HgS", "space_group": "F-43m", "property": "dilute substitutional solute", "of": {"solute": "Mn"}, "method": {"name": "r²SCAN+rVV10 supercell, relaxed in a fixed cell and corrected for its strain", "program": "dft", "known_error": "In pure non-magnetic metals, plain r²SCAN missed 22 measured heats of solution by 0.13 eV on average and up to 0.5, 32 changes of volume by 0.6 Å³ and up to 3.8, with transition metals' the worst, and 18 bindings with a vacancy by 0.07 eV and up to 0.2, and all three heats at saturation were 0.3 to 0.7 eV too high; no compound was checked."}, "notes": ["One atom of Mn took the place of one of Hg or S in a supercell of 54 atoms that repeats every 12.5 Å, and the atoms were relaxed in the fixed cell. Each of two unlike sites was calculated.", "The values leave out spin–orbit coupling.", "The remaining notes are on the crystal's structure and ground state.", "A real form can lie above another if it is made at high pressure or temperature. DFT can also misrank two forms, as r²SCAN puts rutile above anatase, and hcp Co above bcc."], "caution": "Some of these results are doubtful; see the notes after them.", "values": {"replaces": "Hg", "heat_of_solution_from_its_element_eV": -2.08, "chemical_potential_of_the_replaced_atom_for_that_heat_from_its_element_eV": -0.4, "heat_of_solution_at_saturation_eV": 0.12, "change_of_volume_Å3_per_solute_atom": -9.2, "solute_moment_μB": 4.2}, "structure": {"cell": {"a": 5.895}, "sites": [["Hg", "4a", 0, 0, 0], ["S", "4c", 0.25, 0.25, 0.25]], "relaxed_in": "r²SCAN+rVV10", "starting_structure": "a measured one from the Crystallography Open Database"}, "ground_state": {"method": "r²SCAN+rVV10", "program": "dft", "energy_above_hull_meV_per_atom": 42, "magnetic_order": "none"}, "notes_on_the_results": {"notes": ["Its heat of solution on Hg is −2.08 eV, counted from antiferromagnetic δ-Mn (space group Im-3m, lower in r²SCAN+rVV10 than its usual form), so dissolving it gives off heat. That is for the growth of the host that favours the solute most, with a chemical potential, counted from the element at 0 K, of −0.40 eV for Hg, in equilibrium with elemental S. The heat would be 0.79 eV on S, in the growth that favours each. So those differences needn't be site preferences. The Mn prefers the site of Hg to that of S by 3.28 eV where the host is grown poorest in Hg, and the site of Hg to that of S by 2.48 eV where it is poorest in S. At saturation the heat on Hg is 0.12 eV, with chemical potentials, counted from the elements at 0 K, of −1.81 eV for Mn and 0.00 eV for Hg, in equilibrium with solid MnS from the Materials Project. The higher the heat at saturation, the less dissolves.", "With the Mn on Hg, relaxing moves the nearest atoms: 4 S by 0.13 Å inwards. The Mn stays on the site, and as nearest neighbours has 4 S at 2.42 Å. By the cell's stress and the host's bulk modulus, each atom of Mn would shrink the crystal by 9.2 Å³, or 36% of a mean atom's volume. The Mn has a moment of 4.19 μB. A real solute's may fluctuate or be screened, which this calculation can't show, and its size and heat depend on it. The cell has a net moment of 4.98 μB, along the solute's.", "With the Mn on S, a check fails. Of the 25 atoms over 5.9 Å away, it moves 1 by more than the 0.5 Å that is allowed. The largest such move is Hg's 0.76 Å, so the supercell may be too small for it, or the crystal unstable. That bears only on a much dearer site's figure.", "No site between the atoms was calculated. Each cell was relaxed again after the Mn had been pushed 0.3 Å off its place, so that no symmetry could hold it. That lowered the cell's energy by 2.22 eV for the lone Mn on S, and the results above are for that form. A lower form may still have been missed. Zero-point motion and the entropy of vibrations are left out.", "Only the neutral solute was calculated. The host's bands only touch or overlap slightly, so the real crystal may have a gap, and a charged solute may then cost less.", "The remaining notes are on the crystal's structure and ground state.", "The crystal lies 42 meV per atom above another structure of this formula, a measured one (COD 9012082) in space group P3_221.", "The ground state's bands, in r²SCAN+rVV10, touch or overlap only slightly, and that functional can close a real gap."]}, "run_times": {"this_property": ["Choice of a supercell: 2 s on 16 vCPUs (AMD EPYC).", "r²SCAN+rVV10 single point (2 atoms, 15×15×15 k-mesh): 8 s on 4 vCPUs (AMD EPYC).", "r²SCAN+rVV10 single point, 2 runs (2 atoms, 15×15×15 k-mesh): 6 s each on 4 vCPUs (AMD EPYC).", "r²SCAN+rVV10 single point, 6 runs (54 atoms, spin-polarised): from 25 s (16 k-points) to 9.0 min (5×5×5 k-mesh) on 16 vCPUs, summing to 15 min.", "r²SCAN+rVV10 relaxation in a fixed cell, 9 runs (54 atoms, 16 k-points): from 17 s (3 steps) to 13 min (spin-polarised, 30 steps) on 16 vCPUs (AMD EPYC), summing to 20 min.", "Together these used 9.3 vCPU-hours.", "Its runs, timed or not, include those on the perfect crystal, but not any shared ones behind its elements' energies and its competing phases."]}}